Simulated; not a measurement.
{"formula": "Mg3ZrCo8", "space_group": "R3m", "property": "electric field gradients and quadrupole couplings", "method": {"name": "r²SCAN", "program": "dft", "known_error": "In our tests on 74 crystals, none a known magnet or with a U, 83 quadrupole couplings lay typically 10% from the measured ones, but small ones can be far off, and in four salts with nearly degenerate d orbitals Fe's Mössbauer splittings were mostly 1.6 to 3 times too large."}, "notes": ["The gradients are for atoms at rest. Vzz is the tensor's principal value of largest size. A coupling is the size of eQVzz/h, for the isotope's tabulated quadrupole moment Q (Stone, IAEA, INDC(NDS)-0833, 2021). A site's number counts its element's sites in the structure's order.", "The gradients are those of the magnetic state, whose order, uneven filling of the orbitals or slight distortion can give a site a gradient or an asymmetry that the structure's symmetry forbids. Where it makes a site's atoms differ, the largest is given. An NQR line leaves out the hyperfine field of that order, which would split it.", "The remaining notes are on the crystal's structure and ground state.", "r²SCAN puts the magnetic metals Cr, Fe and Co too low in energy beside many of their compounds, so one that has been made can seem unstable, most of all where that element is among its competing phases.", "r²SCAN can give a metal moments that are too large, or that the real one lacks, and can choose the wrong order."], "caution": "Some of these results are doubtful; see the notes after them.", "structure": {"cell": {"a": 4.852, "c": 23.707}, "sites": [["Mg", "3a", 0, 0, 0], ["Mg", "3a", 0, 0, 0.1227], ["Mg", "3a", 0, 0, 0.4943], ["Zr", "3a", 0, 0, 0.6216], ["Co", "3a", 0, 0, 0.3097], ["Co", "3a", 0, 0, 0.8085], ["Co", "9b", 0.167, 0.833, 0.8925], ["Co", "9b", 0.1662, 0.8338, 0.3928]], "relaxed_in": "r²SCAN", "starting_structure": "a guess, made by putting other elements into a known structure and scaling its cell"}, "values": {"sites": {"Mg1": {"Vzz_1e21_V_per_m2": 0.53, "asymmetry": 0.0, "isotope": "25Mg", "quadrupole_coupling_size_MHz": 2.53, "highest_NQR_line_MHz": 0.759}, "Mg2": {"Vzz_1e21_V_per_m2": 0.15, "asymmetry": 0.0, "isotope": "25Mg", "quadrupole_coupling_size_MHz": 0.715, "highest_NQR_line_MHz": 0.215}, "Mg3": {"Vzz_1e21_V_per_m2": -0.38, "asymmetry": 0.0, "isotope": "25Mg", "quadrupole_coupling_size_MHz": 1.84, "highest_NQR_line_MHz": 0.552}, "Zr": {"Vzz_1e21_V_per_m2": -1.19, "asymmetry": 0.0, "isotope": "91Zr", "quadrupole_coupling_size_MHz": 5.05, "highest_NQR_line_MHz": 1.52}, "Co1": {"Vzz_1e21_V_per_m2": -2.12, "asymmetry": 0.0, "Vzz_axis": "along c", "isotope": "59Co", "quadrupole_coupling_size_MHz": 21.6, "highest_NQR_line_MHz": 4.62}, "Co2": {"Vzz_1e21_V_per_m2": -1.07, "asymmetry": 0.0, "Vzz_axis": "along c", "isotope": "59Co", "quadrupole_coupling_size_MHz": 10.9, "highest_NQR_line_MHz": 2.33}, "Co3": {"Vzz_1e21_V_per_m2": 2.71, "asymmetry": 0.79, "Vzz_axis": "at 63° to its shortest bond (to Co)", "isotope": "59Co", "quadrupole_coupling_size_MHz": 27.5, "highest_NQR_line_MHz": 5.5}, "Co4": {"Vzz_1e21_V_per_m2": -4.53, "asymmetry": 0.71, "Vzz_axis": "at 49° to its shortest bond (to Co)", "isotope": "59Co", "quadrupole_coupling_size_MHz": 46.0, "highest_NQR_line_MHz": 9.33}}}, "ground_state": {"method": "r²SCAN", "program": "dft", "energy_above_hull_meV_per_atom": 11, "magnetic_order": "ferromagnetic"}, "notes_on_the_results": {"notes": ["At Co2, a coarser mesh of k-points changes the gradient by 5%.", "By Löwdin's projections, Co1's d orbitals hold 7.83 electrons, and dxy + dx²−y² − (dxz + dyz)/2 − dz² is +0.16, with z along the axis of Vzz; Co3's d orbitals hold 7.82 electrons, and dxy + dx²−y² − (dxz + dyz)/2 − dz² is −0.03, with z along the axis of Vzz; Co4's d orbitals hold 7.84 electrons, and dxy + dx²−y² − (dxz + dyz)/2 − dz² is +0.08, with z along the axis of Vzz. These counts move charge from anions to cations, so they compare only between sites with like neighbours, and to about 0.03 electron. A positive imbalance makes Vzz more positive, but uneven p orbitals, which aren't counted, often outweigh it.", "At Mg1, Mg2, Mg3 and Zr, a coarser mesh of k-points may change the gradient by up to a quarter, or by 0.04 × 10²¹ V/m² where it is small."]}, "run_times": {"this_property": ["r²SCAN single point with electric field gradients, 2 runs (12 atoms, spin-polarised): 60 s (500 k-points) and 91 s (1,323 k-points) on 16 vCPUs (Intel Xeon).", "r²SCAN single point (12 atoms, 500 k-points, spin-polarised): 73 s on 16 vCPUs (Intel Xeon).", "Together these used 60 vCPU-minutes."]}}